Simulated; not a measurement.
{"series": "Sn on Mg in MgZnO₂", "what_changes": "the dopant's concentration, and with it the shape of its ordered array", "about": "These values are gathered from the members' own records, and the series may have further members that aren't given here. A pair of members is compared in the methods that have both. The methods disagree on it if two put it in opposite orders, each by more than any stated margin, and it's otherwise too close to tell if one is within that margin. Signs are counted likewise. A percentage is null where the mean size is within the margin. Agreement between methods doesn't show that they're right.", "quantities": [{"quantity": "free electrons for each dopant, with holes negative", "methods_and_checks": ["Plane-wave PAW calculations in VASP 6.6.1 (our patched build) of ordered supercells with the undoped lattice, on r²SCAN's structures (with rVV10 in a layered host), with no spin–orbit coupling. Our own script unfolds their bands onto the host's."], "members": [{"member": "3.12% of the Mg sites (6.6×10²⁰ cm⁻³)", "note": "In r²SCAN and LAK a band edge isn't well defined. In TASK other states lie between the host's edges, so the cell's own gap is narrower.", "r²SCAN": 0.0, "TASK": 0.0, "LAK": 0.0}, {"member": "6.25% of the Mg sites (1.3×10²¹ cm⁻³)", "note": "In HSE06, r²SCAN, TASK and LAK a band edge isn't well defined.", "HSE06": 0.0, "r²SCAN": 0.0, "TASK": 0.0, "LAK": 0.0}, {"member": "12.5% of the Mg sites (2.6×10²¹ cm⁻³)", "note": "Here the host is distorted throughout the cell, which changes its bands too. In HSE06, r²SCAN, TASK and LAK a band edge isn't well defined.", "HSE06": 0.0, "r²SCAN": 0.0, "TASK": 0.0, "LAK": 0.0}], "agreement": {"margin": 0.15, "all methods": {"on_each_member's_sign": {"agree": 0, "disagree": 0, "too_close_to_tell": 3}, "on_each_pair's_order": {"agree": 0, "disagree": 0, "too_close_to_tell": 3}}, "TASK against r²SCAN": {"on_each_member's_sign": {"agree": 0, "disagree": 0, "too_close_to_tell": 3}, "on_each_pair's_order": {"agree": 0, "disagree": 0, "too_close_to_tell": 3}, "mean_difference": 0.0, "mean_absolute_difference_as_percent_of_the_mean_size": null, "mean_absolute_difference_in_changes_between_members_as_percent_of_their_mean_size": null}, "LAK against r²SCAN": {"on_each_member's_sign": {"agree": 0, "disagree": 0, "too_close_to_tell": 3}, "on_each_pair's_order": {"agree": 0, "disagree": 0, "too_close_to_tell": 3}, "mean_difference": 0.0, "mean_absolute_difference_as_percent_of_the_mean_size": null, "mean_absolute_difference_in_changes_between_members_as_percent_of_their_mean_size": null}, "HSE06 against r²SCAN": {"on_each_member's_sign": {"agree": 0, "disagree": 0, "too_close_to_tell": 2}, "on_each_pair's_order": {"agree": 0, "disagree": 0, "too_close_to_tell": 1}, "mean_difference": 0.0, "mean_absolute_difference_as_percent_of_the_mean_size": null, "mean_absolute_difference_in_changes_between_members_as_percent_of_their_mean_size": null}}}, {"quantity": "the gap between the cell's own filled and empty bands, at the undoped lattice, in eV", "methods_and_checks": ["Plane-wave PAW calculations in VASP 6.6.1 (our patched build) of ordered supercells with the undoped lattice, on r²SCAN's structures (with rVV10 in a layered host), with no spin–orbit coupling. Our own script unfolds their bands onto the host's. It's over the k-points that were run, and counts the dopant's own bands. It's negative where they overlap, and isn't given where the carriers are clearly free or a band is partly filled."], "members": [{"member": "3.12% of the Mg sites (6.6×10²⁰ cm⁻³)", "note": "In r²SCAN and LAK a band edge isn't well defined. In TASK other states lie between the host's edges, so the cell's own gap is narrower.", "r²SCAN": 1.375, "TASK": 2.259, "LAK": 1.48}, {"member": "6.25% of the Mg sites (1.3×10²¹ cm⁻³)", "note": "In HSE06, r²SCAN, TASK and LAK a band edge isn't well defined.", "HSE06": 2.364, "r²SCAN": 1.686, "TASK": 2.556, "LAK": 1.792}, {"member": "12.5% of the Mg sites (2.6×10²¹ cm⁻³)", "note": "Here the host is distorted throughout the cell, which changes its bands too. In HSE06, r²SCAN, TASK and LAK a band edge isn't well defined.", "HSE06": 2.883, "r²SCAN": 2.129, "TASK": 3.017, "LAK": 2.244}], "agreement": {"margin": 0.01, "all methods": {"on_each_member's_sign": {"agree": 3, "disagree": 0}, "on_each_pair's_order": {"agree": 3, "disagree": 0}}, "TASK against r²SCAN": {"on_each_member's_sign": {"agree": 3, "disagree": 0}, "on_each_pair's_order": {"agree": 3, "disagree": 0}, "mean_difference": 0.881, "mean_absolute_difference_as_percent_of_the_mean_size": 50.9, "mean_absolute_difference_in_changes_between_members_as_percent_of_their_mean_size": 2.4}, "LAK against r²SCAN": {"on_each_member's_sign": {"agree": 3, "disagree": 0}, "on_each_pair's_order": {"agree": 3, "disagree": 0}, "mean_difference": 0.109, "mean_absolute_difference_as_percent_of_the_mean_size": 6.3, "mean_absolute_difference_in_changes_between_members_as_percent_of_their_mean_size": 1.3}, "HSE06 against r²SCAN": {"on_each_member's_sign": {"agree": 2, "disagree": 0}, "on_each_pair's_order": {"agree": 1, "disagree": 0}, "mean_difference": 0.716, "mean_absolute_difference_as_percent_of_the_mean_size": 37.5, "mean_absolute_difference_in_changes_between_members_as_percent_of_their_mean_size": 17.2}}}, {"quantity": "the lattice's mean linear strain over the dopants' density, in Å³", "methods_and_checks": ["r²SCAN in VASP 6.6.1 (our patched build): the stress of an ordered supercell, relaxed at the undoped lattice, over the host's stiffness. Against measured lattices, for 17 dopants in Si, Ge, diamond, GaAs, GaSb and two oxides, the median error in the strain over the dopants' density was 0.25 Å³, or 9%, with every sign right, which passed our check. In those oxides, Nb's in SrTiO₃ was 1% too large, and Sn's in In₂O₃ 37% too small. It has no layered host."], "members": [{"member": "3.12% of the Mg sites (6.6×10²⁰ cm⁻³)", "note": "In r²SCAN and LAK a band edge isn't well defined. In TASK other states lie between the host's edges, so the cell's own gap is narrower.", "r²SCAN": 3.57}, {"member": "6.25% of the Mg sites (1.3×10²¹ cm⁻³)", "note": "In HSE06, r²SCAN, TASK and LAK a band edge isn't well defined.", "r²SCAN": 3.44}, {"member": "12.5% of the Mg sites (2.6×10²¹ cm⁻³)", "note": "Here the host is distorted throughout the cell, which changes its bands too. In HSE06, r²SCAN, TASK and LAK a band edge isn't well defined.", "r²SCAN": 3.27}]}]}